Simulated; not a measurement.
{"formula": "Y2IrAu3Al4", "space_group": "P-4m2", "property": "orbital make-up of the electronic states", "method": {"name": "r²SCAN, with Löwdin's projections of the states", "program": "our DFT code", "known_error": "In our tests on 61 crystals, our DFT code and VASP agreed within 0.05 eV on a centre and 1 point on a share nine times in ten, but another choice of orbitals often changes a share by 10 to 60% of itself, and typically moves a centre by 0.1 eV, or by 0.3 for an early metal's d and 0.7 for a metal's p."}, "notes": ["Our DFT code projects the states on free atoms' orbitals, made orthogonal by Löwdin's method, and our own script averages over energy, so counts and shares are approximate.", "A shell's centre is the mean energy of the middle 80% of its filled states, over all its element's atoms, and its marks are the means around their 10% and 90% points. Its count includes its share of the bonds, so a formally empty shell has one too.", "Energies are from the Fermi level, and states are counted down to −12 eV, or −17 for Y 4d and Al 3p. A shell may have gaps between its marks, so its centre is a mean and needn't be a level. Weight in a distant band can pull a mark far out, and the centre too.", "Densities of states are of both spins, and are converged to about 5%, except beside narrow peaks and in dips. Those at the Fermi level are averaged over about 0.1 eV, so beside a steep edge they take in its tail.", "The rest of the states lies in shells that aren't named, such as most elements' outer s, or in no orbital, as between the atoms. Most metals' empty p shells aren't projected on, so their neighbours' counts and shares take in part of that weight.", "The d shell of Y is wide enough to take in part of the neighbours' states, so its weight in the filled states and at the Fermi level can be too high.", "These states are calculated without spin–orbit coupling, which would split Au 5d and Ir 5d."], "structure": {"cell": {"a": 4.22, "c": 10.61}, "sites": [["Y", "2g", 0, 0.5, 0.2455], ["Ir", "1a", 0, 0, 0], ["Au", "1b", 0.5, 0.5, 0], ["Au", "2g", 0, 0.5, 0.639], ["Al", "1c", 0.5, 0.5, 0.5], ["Al", "1d", 0, 0, 0.5], ["Al", "2g", 0, 0.5, 0.8723]], "relaxed_in": "r²SCAN", "starting_structure": "a calculated one from the Alexandria database"}, "values": {"filled_shells": {"Y 4d": {"electrons_per_atom": 2.0, "centre_eV": -2.46, "lower_mark_eV": -6.8, "upper_mark_eV": -0.3}, "Ir 5d": {"electrons_per_atom": 8.2, "centre_eV": -2.86, "lower_mark_eV": -5.0, "upper_mark_eV": -1.4}, "Au 5d": {"electrons_per_atom": 9.5, "centre_eV": -5.88, "lower_mark_eV": -6.8, "upper_mark_eV": -4.5}, "Al 3p": {"electrons_per_atom": 2.4, "centre_eV": -3.48, "lower_mark_eV": -7.3, "upper_mark_eV": -0.6}}, "states_at_the_fermi_level_per_eV_per_atom": 0.48, "mean_states_per_eV_per_atom_in_ranges_from_the_fermi_level": {"−1.5 to 0 eV": 0.46, "−0.3 to 0 eV": 0.43, "0 to 0.3 eV": 0.48, "0 to 1.5 eV": 0.4}, "shares_at_the_fermi_level_percent": {"Y 4d": 33, "Al 3p": 29, "Ir 5d": 17, "Au 5d": 8, "the rest": 13}, "states_at_the_fermi_level_per_eV_per_atom_of_its_element": {"Y 4d": 0.78, "Ir 5d": 0.83, "Au 5d": 0.13, "Al 3p": 0.34}}, "ground_state": {"method": "r²SCAN", "program": "our DFT code", "energy_above_hull_meV_per_atom": 69, "magnetic_order": "none"}, "notes_on_the_results": {"notes": ["Within 1.5 eV of the Fermi level the density of states, per eV and atom and averaged over about 0.1 eV, is highest (0.61) at −0.70 eV. Within 1.5 eV of the Fermi level it is lowest (0.31) at +1.05 eV."]}, "run_times": {"this_property": ["Our DFT code, r²SCAN single point with density of states (10 atoms, 324 k-points, 1,792-point k-mesh for the density of states): 32 s on 16 vCPUs (AMD EPYC)."]}}